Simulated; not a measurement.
{"material": "amorphous Ni₆₁Si₂₃Mg₁₆", "family": "amorphous metals", "design": {"base": "Ni", "second": "Mg", "second_percent": 16, "third": "Si", "third_percent": 23, "fourth": null, "fourth_percent": 0}, "nominal_atomic_percent": {"Mg": 16.0, "Ni": 61.0, "Si": 23.0}, "method": "One cell of this glass, which learned potentials quenched from the melt and DFT then relaxed. One cell's values scatter about the glass's. So fast a quench leaves more disorder than a real glass has, and the composition may really crystallise or unmix. VASP then calculated the cells in r²SCAN at one k-point, without spin. A cell counts as relaxed if no force is over 0.15 eV/Å. For the moduli, our DFT code relaxed the atoms of this cell further, to a tolerance of 0.01 eV/Å, in r²SCAN at one k-point, at VASP's volume and with spin treated as in VASP. No atom moved by more than 0.07 Å. Our DFT code then relaxed the atoms again under each of six strains, at ±1%. A cell gives no moduli if an atom then moves by over 0.15 Å. One k-point is coarse for a metal, so a finer mesh could move the moduli either way. The moduli are Voigt's averages, an upper bound. Neighbours are counted within the mean of their solid-angle shells, and their means are over the atoms. The mean bond length averages each kind of bond's median. The formation energy is from the elements' crystals and molecules, whose runs had their own cutoff and k-meshes, with no correction.", "check_against_measurements": {"summary": "Against measurements on amorphous metals, this method's mean error, and its root-mean-square error in a change, were: density 3% high and 9% (31 cases); Young's modulus 9% low and 17% (58 cases, and 2 with no value). Over amorphous materials of all sorts, they were 1% high and 2% for 50 bond lengths, and 1% high and 13% for 53 coordination numbers. No formation energy or thermal conductivity was compared. Magnetisations were compared almost only for alloys rich in Fe, Co and Ni. The spins start parallel, so a dilute alloy can keep a moment here and really be no ferromagnet, as Co₄₅Y₅₅ did, with 0.12 T. Moduli for which DFT relaxed the atoms under strain, as here, weren't compared with measurements. In those that were, a learned potential proposed how the atoms shift, which relaxes them less fully, and so gives stiffer values. So this record's method is probably further below measured moduli, on average, than that comparison shows.", "properties": {"density": {"bar": "missed, with an error in a change of 9%, against a bar of 5.5% and 80% for predicting no change", "least_change_taken_as_resolved": "10%"}, "Young's modulus": {"bar": "unchecked", "least_change_taken_as_resolved": "22%"}}}, "atoms_in_the_cell": {"Mg": 16, "Ni": 61, "Si": 23}, "density_g_per_cm3": 6.396, "youngs_modulus_gpa": 111.6, "mean_coordination": 12.14, "mean_bond_length_angstrom": 2.558, "formation_energy_ev_per_atom": -0.341, "bulk_modulus_gpa": 156.387, "shear_modulus_gpa": 40.404, "failures": [], "structure_from_the_learned_potential": {"cubic_cell_side_angstrom": 10.617, "positions_angstrom": {"Mg": [[8.644, 5.23, 2.157], [1.371, 1.075, 5.743], [3.6, 6.957, 8.247], [1.566, 1.573, 0.997], [5.354, 5.931, 10.579], [5.985, 5.75, 3.107], [6.746, 10.189, 1.807], [5.943, 9.087, 4.404], [1.153, 5.159, 8.347], [8.857, 8.959, 8.465], [7.677, 4.426, 10.041], [8.574, 9.525, 5.6], [5.546, 6.798, 6.015], [0.808, 7.917, 9.689], [10.138, 7.151, 4.31], [3.857, 9.784, 2.372]], "Ni": [[8.129, 2.744, 1.389], [3.632, 9.421, 8.858], [4.166, 1.719, 1.582], [4.039, 7.452, 3.87], [10.489, 3.552, 1.797], [6.212, 1.591, 0.32], [4.776, 10.338, 0.054], [5.851, 3.878, 1.376], [9.013, 9.203, 2.82], [8.115, 1.88, 9.531], [8.114, 7.308, 6.52], [8.523, 3.449, 5.802], [0.182, 7.642, 7.078], [7.793, 0.81, 3.783], [0.596, 9.352, 5.211], [6.283, 8.385, 10.271], [10.491, 4.39, 4.181], [8.253, 6.923, 10.236], [7.56, 5.094, 7.308], [0.137, 10.258, 7.516], [10.332, 0.397, 9.916], [1.494, 3.892, 10.59], [3.936, 2.022, 5.478], [9.804, 5.457, 6.359], [0.726, 2.111, 3.534], [9.706, 0.912, 1.707], [7.673, 0.645, 7.396], [3.274, 0.719, 7.393], [3.767, 5.66, 2.046], [9.973, 7.351, 1.358], [7.693, 7.393, 3.841], [5.41, 5.146, 8.074], [2.233, 3.57, 4.812], [1.436, 10.335, 2.902], [3.375, 4.215, 8.971], [5.511, 3.321, 9.618], [2.245, 9.835, 0.355], [8.669, 9.385, 0.34], [2.486, 7.304, 5.792], [2.653, 6.063, 10.518], [0.348, 3.296, 6.446], [3.46, 4.976, 6.591], [1.067, 2.298, 8.718], [5.169, 0.773, 3.912], [10.086, 5.318, 10.398], [3.462, 1.761, 9.748], [1.92, 7.764, 1.656], [3.175, 10.101, 4.837], [6.569, 1.985, 5.578], [9.441, 1.312, 5.624], [9.464, 3.82, 8.344], [1.805, 6.064, 3.561], [2.287, 3.723, 2.405], [4.249, 8.931, 6.557], [7.184, 3.625, 3.723], [5.341, 7.825, 1.865], [6.317, 9.166, 7.774], [4.578, 3.341, 3.491], [5.515, 0.969, 8.57], [4.804, 2.923, 7.405], [5.724, 4.307, 5.552]], "Si": [[7.871, 5.485, 5.036], [9.998, 2.784, 10.396], [9.697, 1.632, 7.826], [3.786, 5.238, 4.401], [6.277, 2.016, 2.523], [9.158, 2.636, 3.517], [3.718, 3.764, 0.571], [2.004, 8.353, 3.83], [9.339, 6.273, 8.378], [2.545, 2.983, 7.155], [3.787, 8.114, 0.181], [7.609, 7.731, 1.6], [1.285, 5.435, 5.703], [0.963, 5.598, 1.518], [2.946, 1.546, 3.496], [10.084, 0.219, 3.845], [5.325, 0.304, 6.352], [7.04, 10.445, 9.694], [7.083, 2.911, 7.696], [6.755, 6.998, 8.454], [0.154, 9.513, 1.203], [1.818, 0.183, 9.057], [2.06, 9.157, 7.054]]}}, "structure_relaxed_by_dft": {"cubic_cell_side_angstrom": 10.621, "positions_angstrom": {"Mg": [[8.668, 5.218, 2.177], [1.369, 1.09, 5.752], [3.545, 6.955, 8.243], [1.62, 1.539, 0.977], [5.347, 5.945, 10.585], [6.003, 5.749, 3.112], [6.704, 10.196, 1.794], [5.979, 9.08, 4.369], [1.12, 5.117, 8.362], [8.872, 8.997, 8.446], [7.708, 4.413, 10.07], [8.579, 9.531, 5.595], [5.548, 6.791, 6.02], [0.749, 7.898, 9.702], [10.155, 7.166, 4.355], [3.82, 9.798, 2.362]], "Ni": [[8.139, 2.721, 1.405], [3.822, 9.38, 8.816], [4.17, 1.778, 1.592], [4.049, 7.478, 3.887], [10.508, 3.511, 1.786], [6.213, 1.6, 0.312], [4.663, 10.444, 0.066], [5.852, 3.884, 1.373], [8.993, 9.219, 2.821], [8.148, 1.813, 9.539], [8.078, 7.315, 6.497], [8.536, 3.449, 5.834], [0.233, 7.625, 7.089], [7.776, 0.824, 3.793], [0.586, 9.381, 5.203], [6.175, 8.403, 10.245], [10.516, 4.412, 4.158], [8.253, 6.947, 10.251], [7.537, 5.091, 7.311], [0.231, 10.254, 7.548], [10.402, 0.312, 9.922], [1.501, 3.853, 10.557], [3.939, 2.029, 5.506], [9.787, 5.449, 6.367], [0.755, 2.101, 3.522], [9.753, 0.928, 1.701], [7.652, 0.616, 7.377], [3.292, 0.669, 7.368], [3.768, 5.682, 2.054], [9.954, 7.334, 1.375], [7.735, 7.384, 3.865], [5.409, 5.208, 8.107], [2.24, 3.587, 4.818], [1.395, 10.323, 2.899], [3.4, 4.302, 8.973], [5.53, 3.349, 9.626], [2.185, 9.756, 0.348], [8.611, 9.4, 0.324], [2.497, 7.271, 5.785], [2.601, 6.08, 10.534], [0.365, 3.296, 6.445], [3.446, 4.982, 6.592], [1.055, 2.216, 8.718], [5.168, 0.776, 3.922], [10.095, 5.33, 10.413], [3.467, 1.896, 9.66], [1.903, 7.745, 1.696], [3.181, 10.152, 4.822], [6.57, 2.008, 5.615], [9.432, 1.324, 5.618], [9.457, 3.786, 8.377], [1.794, 6.056, 3.588], [2.3, 3.731, 2.405], [4.269, 8.895, 6.476], [7.21, 3.617, 3.746], [5.318, 7.808, 1.86], [6.299, 9.173, 7.765], [4.586, 3.347, 3.494], [5.531, 1.039, 8.537], [4.832, 3.001, 7.389], [5.712, 4.337, 5.532]], "Si": [[7.885, 5.466, 5.037], [10.027, 2.718, 10.4], [9.69, 1.592, 7.817], [3.788, 5.253, 4.402], [6.28, 2.028, 2.528], [9.187, 2.649, 3.533], [3.706, 3.808, 0.571], [2.007, 8.367, 3.858], [9.314, 6.275, 8.373], [2.565, 2.965, 7.205], [3.762, 8.123, 0.185], [7.59, 7.725, 1.618], [1.255, 5.446, 5.733], [0.929, 5.569, 1.562], [2.954, 1.567, 3.508], [10.066, 0.241, 3.841], [5.334, 0.289, 6.328], [6.979, 10.441, 9.685], [7.128, 2.896, 7.739], [6.768, 7.016, 8.456], [0.104, 9.492, 1.198], [1.937, 0.164, 9.087], [2.111, 9.159, 7.006]]}}, "run_times": ["tight r²SCAN relaxation in our DFT code, 6 runs (100 atoms): 21 to 36 s each on 16 vCPUs (AMD EPYC, Intel Xeon).", "r²SCAN relaxations in our DFT code at a strain of each sign, 15 runs (100 atoms): 39 to 96 s each on 16 vCPUs (AMD EPYC)."]}